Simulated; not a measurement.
{"formula": "YCuSnS3", "space_group": "Pnma", "property": "relaxed structure and formation energy", "method": {"name": "r²SCAN", "program": "dft", "known_error": "On compounds other than oxides and halides in our tests, it missed measured formation enthalpies by 0.06 eV per atom and volumes by 1.6% on average. Its competing phases and elements may have used any of our builds. Put on one zero, their energies agreed within 0.13 meV per atom in nine of ten, but about one magnetic run in fifty ended in another state."}, "notes": ["The values with spin–orbit coupling rest on a further run, with no atom moved. All the others leave it out.", "The hull is built from a list of measured and predicted phases of these elements, in the same method. Most of those were relaxed by a learned potential and then loosely by DFT, which in a few left the potential's cell as it was.", "In our tests the cohesive energies of 22 transition metals missed by 0.4 eV per atom on average, and a compound carries its elements' errors in proportion.", "A label such as S1 counts that element's sites, in the structure's order.", "Our list of phases has no other structure of this formula, so none was compared.", "r²SCAN puts Cu's and Ag's filled d levels too high, so such a compound's gap is typically 0.6 to 1.1 eV too narrow, and can close."], "structure": {"cell": {"a": 7.928, "b": 4.038, "c": 15.492}, "sites": [["Y", "4c", 0.2386, 0.25, 0.0413], ["Cu", "4c", 0.1231, 0.25, 0.3718], ["Sn", "4c", 0.0996, 0.25, 0.7678], ["S", "4c", 0.0198, 0.25, 0.5967], ["S", "4c", 0.1845, 0.25, 0.2198], ["S", "4c", 0.3742, 0.25, 0.4433]], "relaxed_in": "r²SCAN", "before_relaxation": {"source": "a calculated one from the Open Quantum Materials Database", "space_group": "Pnma", "cell": {"a": 7.915, "b": 4.017, "c": 15.469}, "sites": [["Y", "4c", 0.2468, 0.25, 0.0395], ["Cu", "4c", 0.1244, 0.25, 0.3704], ["Sn", "4c", 0.0845, 0.25, 0.7755], ["S", "4c", 0.0179, 0.25, 0.5961], ["S", "4c", 0.1844, 0.25, 0.2182], ["S", "4c", 0.3787, 0.25, 0.4418]]}}, "values": {"formation_energy_eV_per_atom": -1.177, "energy_above_hull_meV_per_atom": 58, "cohesive_energy_eV_per_atom": 4.53, "band_gap_eV": 1.28, "gap_is_direct": true, "least_direct_gap_eV": 1.28, "density_g_per_cm3": 4.92, "volume_Å3_per_atom": 20.67, "magnetic_order": "none", "formation_energy_with_spin_orbit_eV_per_atom": -1.173, "band_gap_with_spin_orbit_eV": 1.23, "least_direct_gap_with_spin_orbit_eV": 1.23, "dimensions_of_bonding": 3, "is_polar": false, "nearest_neighbours_Å": {"Cu–S": 2.28, "Y–S": 2.68, "Sn–S": 2.72}, "neighbours": {"Y": "7 S at 2.68 to 3.09 Å", "Cu": "4 S (1 at 2.28, 2 at 2.37 and 1 at 2.40 Å) [CuS₄ tetrahedron, angles 107 to 117°]", "Sn": "5 S (1 at 2.72, 2 at 2.75 and 2 at 3.03 Å) [2 more S at 3.39 Å]", "S1": "2 Cu at 2.37 Å (117° apart), 1 Sn at 2.72 Å and 3 Y (2 at 2.91 and 1 at 3.09 Å)", "S2": "1 Cu at 2.40 Å, 4 Sn (2 at 2.75 and 2 at 3.03 Å) and 1 Y at 2.80 Å", "S3": "1 Cu at 2.28 Å and 3 Y (2 at 2.68 and 1 at 2.90 Å)"}, "shortest_distances_of_other_pairs_Å": {"Y–Cu": 3.33, "Cu–Sn": 3.39}, "lowest_mixture_of_other_formulas": [{"formula": "Y2S3", "space_group": "Ia-3", "share_of_atoms": 0.417, "formation_energy_eV_per_atom": -2.408, "structure_is_by_analogy": true}, {"formula": "SnS", "space_group": "Pnma", "share_of_atoms": 0.278, "formation_energy_eV_per_atom": -0.488, "structure_is_from": "the Materials Project"}, {"formula": "Cu3SnS4", "space_group": "I-42m", "share_of_atoms": 0.222, "formation_energy_eV_per_atom": -0.435, "structure_is_from": "Alexandria"}, {"formula": "Cu", "share_of_atoms": 0.083}], "energy_above_that_mixture_meV_per_atom": 58}, "notes_on_the_results": {"notes": ["DFT reaches this structure both by itself and after a learned potential has taken the relaxation's first steps. No distortion of lower symmetry was looked for, except any that an order of spins or orbitals brings, so the crystal may be unstable against one.", "Through its 7 S, Y shares edges with 6 Y, 3 Cu and 2 Sn, and corners with 4 Cu and 3 Sn. Through its 4 S, Cu shares edges with 3 Y and 2 Sn, and corners with 4 Y, 2 Cu (Cu–S–Cu 117°) and 2 Sn. Through its 5 S, Sn shares edges with 2 Y, 2 Cu and 4 Sn, and corners with 3 Y, 2 Cu and 4 Sn (Sn–S–Sn 159°).", "The formation energy is relative to hcp Y (ferromagnetic in r²SCAN, unlike the real metal; the moments lower that metal by about 40 meV per Y atom), fcc Cu, grey Sn and orthorhombic S₈.", "The Y₂S₃ in the mixture lies 9 meV per atom below a measured form, which is in space group P2_1/m (COD 4030479).", "No moments survive from a start with parallel spins.", "The band gap is direct, at Γ."]}, "run_times": {"relaxation_and_ground_state": ["The learned potential PET-MAD, first guess at the structure, which DFT may not use (24 atoms): 9 s on 4 vCPUs (AMD EPYC).", "r²SCAN single point, 3 runs (24 atoms): from 22 s (12 k-points) to 40 s (16 k-points, spin-polarised) on 4 vCPUs (Intel Xeon), summing to 1.7 min.", "r²SCAN single point (24 atoms, 80 k-points): 21 s on 16 vCPUs (Intel Xeon).", "r²SCAN relaxation (24 atoms, 16 k-points, 6 steps): 18 s on 16 vCPUs (Intel Xeon).", "r²SCAN relaxation (24 atoms, 12 k-points, 6 steps): 38 s on 4 vCPUs (Intel Xeon).", "r²SCAN single point with band energies (24 atoms, 16 k-points, bands at 44 k-points): 12 s on 16 vCPUs (Intel Xeon).", "r²SCAN single point with band energies (24 atoms, 16 k-points, bands at 5 k-points): 24 s on 4 vCPUs (Intel Xeon).", "r²SCAN+SOC single point with band energies (24 atoms, 12 k-points, bands at 8 k-points): 26 s on 16 vCPUs (Intel Xeon).", "Together these used 32 vCPU-minutes."]}}